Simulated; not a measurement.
{"material": "amorphous Zr₅₃Ni₄₇", "family": "amorphous metals", "design": {"base": "Zr", "second": "Ni", "second_percent": 47, "third": null, "third_percent": 0, "fourth": null, "fourth_percent": 0}, "nominal_atomic_percent": {"Ni": 47.0, "Zr": 53.0}, "method": "One cell of this glass, which learned potentials quenched from the melt and DFT then relaxed. One cell's values scatter about the glass's. So fast a quench leaves more disorder than a real glass has, and the composition may really crystallise or unmix. VASP then calculated the cells in r²SCAN at one k-point, without spin. A cell counts as relaxed if no force is over 0.15 eV/Å. For the moduli, our DFT code relaxed the atoms of this cell further, to a tolerance of 0.01 eV/Å, in r²SCAN at one k-point, at VASP's volume and with spin treated as in VASP. Atoms moved by up to 0.60 Å, so the moduli are of a slightly different structure from the other values'. Our DFT code then relaxed the atoms again under each of six strains, at ±1%. A cell gives no moduli if an atom then moves by over 0.15 Å. One k-point is coarse for a metal, so a finer mesh could move the moduli either way. The moduli are Voigt's averages, an upper bound. Neighbours are counted within the mean of their solid-angle shells, and their means are over the atoms. The mean bond length averages each kind of bond's median. The formation energy is from the elements' crystals and molecules, whose runs had their own cutoff and k-meshes, with no correction.", "check_against_measurements": {"summary": "Against measurements on amorphous metals, this method's mean error, and its root-mean-square error in a change, were: density 3% high and 9% (31 cases); Young's modulus 9% low and 17% (58 cases, and 2 with no value). Over amorphous materials of all sorts, they were 1% high and 2% for 50 bond lengths, and 1% high and 13% for 53 coordination numbers. No formation energy or thermal conductivity was compared. Magnetisations were compared almost only for alloys rich in Fe, Co and Ni. The spins start parallel, so a dilute alloy can keep a moment here and really be no ferromagnet, as Co₄₅Y₅₅ did, with 0.12 T. Moduli for which DFT relaxed the atoms under strain, as here, weren't compared with measurements. In those that were, a learned potential proposed how the atoms shift, which relaxes them less fully, and so gives stiffer values. So this record's method is probably further below measured moduli, on average, than that comparison shows.", "properties": {"density": {"bar": "missed, with an error in a change of 9%, against a bar of 5.5% and 80% for predicting no change", "least_change_taken_as_resolved": "10%"}, "Young's modulus": {"bar": "unchecked", "least_change_taken_as_resolved": "22%"}}}, "atoms_in_the_cell": {"Ni": 47, "Zr": 53}, "density_g_per_cm3": 7.433, "youngs_modulus_gpa": 77.54, "mean_coordination": 12.22, "mean_bond_length_angstrom": 2.899, "formation_energy_ev_per_atom": -0.285, "bulk_modulus_gpa": 129.87, "shear_modulus_gpa": 27.683, "failures": [], "structure_from_the_learned_potential": {"cubic_cell_side_angstrom": 11.961, "positions_angstrom": {"Ni": [[2.058, 5.176, 3.11], [9.85, 6.543, 3.538], [11.166, 9.29, 10.576], [8.584, 0.298, 1.219], [5.212, 6.303, 0.953], [2.589, 9.186, 1.382], [1.671, 7.426, 4.776], [1.83, 5.083, 10.185], [7.456, 3.718, 1.961], [0.76, 0.227, 7.442], [1.188, 10.012, 9.087], [6.749, 2.735, 9.802], [1.811, 0.645, 9.521], [6.54, 8.433, 1.844], [5.756, 1.157, 8.034], [11.445, 4.595, 7.527], [3.184, 5.712, 5.171], [7.339, 8.753, 11.393], [6.936, 7.184, 6.895], [2.847, 3.229, 4.81], [7.509, 6.462, 0.33], [11.276, 4.411, 3.004], [10.495, 9.036, 6.635], [6.879, 3.318, 4.323], [11.127, 8.859, 3.963], [8.174, 4.924, 10.197], [3.816, 1.348, 3.341], [10.188, 10.835, 2.459], [3.855, 4.174, 6.823], [0.574, 5.098, 0.651], [3.8, 11.303, 5.066], [6.981, 0.606, 11.221], [5.987, 0.498, 4.148], [0.153, 11.501, 10.853], [0.31, 0.204, 3.009], [6.78, 10.645, 0.827], [9.264, 3.297, 8.707], [11.239, 2.128, 4.33], [4.733, 11.595, 0.247], [8.78, 10.938, 6.462], [6.121, 8.375, 4.306], [4.642, 6.368, 7.712], [5.622, 8.842, 7.858], [11.245, 7.228, 0.161], [11.124, 3.187, 0.535], [4.031, 6.403, 10.52], [3.799, 2.406, 0.861]], "Zr": [[1.88, 2.67, 7.898], [11.674, 7.73, 8.735], [9.306, 7.336, 10.668], [11.139, 1.695, 9.701], [4.029, 8.412, 5.807], [1.136, 9.572, 6.533], [5.934, 10.534, 9.819], [4.505, 1.384, 10.388], [1.279, 2.802, 2.456], [1.603, 2.593, 11.214], [9.329, 2.227, 2.745], [9.057, 10.775, 11.179], [9.198, 4.441, 4.956], [11.192, 0.769, 0.81], [4.613, 3.918, 3.011], [3.366, 8.42, 8.915], [6.397, 6.804, 9.621], [6.252, 10.736, 6.262], [1.688, 0.872, 5.112], [10.755, 11.289, 4.974], [4.726, 8.61, 0.016], [0.657, 4.208, 5.23], [7.09, 6.158, 2.909], [7.999, 1.351, 5.536], [6.918, 3.809, 7.586], [8.747, 2.55, 11.487], [9.151, 6.01, 7.798], [10.779, 10.966, 8.408], [0.09, 9.803, 0.981], [11.222, 4.809, 10.191], [3.465, 11.425, 7.741], [1.956, 5.901, 7.661], [3.852, 7.184, 2.918], [9.245, 8.424, 1.778], [2.74, 10.691, 10.905], [0.363, 6.971, 2.494], [11.357, 6.85, 5.687], [3.088, 4.962, 0.57], [4.197, 4.203, 9.307], [7.815, 10.789, 3.309], [10.77, 2.083, 6.803], [8.147, 0.713, 8.654], [8.395, 9.111, 8.351], [8.541, 8.245, 5.16], [9.639, 5.22, 1.195], [1.753, 9.844, 3.687], [5.707, 5.559, 5.432], [6.092, 4.159, 11.858], [4.849, 10.326, 2.876], [1.614, 7.524, 11.291], [2.493, 0.144, 1.57], [4.78, 1.96, 5.866], [6.161, 1.361, 1.716]]}}, "structure_relaxed_by_dft": {"cubic_cell_side_angstrom": 11.927, "positions_angstrom": {"Ni": [[2.043, 5.225, 3.153], [9.839, 6.588, 3.578], [11.047, 9.289, 10.524], [8.624, 0.257, 1.251], [5.331, 6.124, 1.204], [2.761, 9.397, 1.3], [1.681, 7.537, 4.705], [1.804, 5.238, 10.099], [7.333, 3.863, 1.931], [0.792, 0.203, 7.639], [1.107, 9.809, 9.095], [6.693, 2.661, 9.796], [1.959, 0.833, 9.657], [6.559, 8.319, 1.847], [5.705, 1.106, 8.041], [11.33, 4.603, 7.447], [3.129, 5.761, 5.189], [7.345, 8.659, 11.381], [6.928, 7.101, 6.78], [2.89, 3.274, 4.718], [7.481, 6.328, 0.345], [11.228, 4.405, 3.017], [10.475, 9.013, 6.593], [6.845, 3.307, 4.295], [11.202, 8.875, 3.964], [8.104, 4.809, 10.127], [3.61, 1.243, 3.308], [10.26, 10.816, 2.468], [3.698, 4.1, 6.814], [0.519, 5.15, 0.637], [3.799, 11.292, 5.086], [6.95, 0.508, 11.218], [5.918, 0.575, 4.109], [0.21, 11.495, 10.772], [0.465, 0.24, 3.026], [6.878, 10.512, 0.881], [9.192, 3.268, 8.59], [11.157, 2.119, 4.263], [4.769, 11.202, 0.235], [8.753, 10.92, 6.433], [6.138, 8.466, 4.297], [4.636, 6.263, 7.637], [5.648, 8.739, 7.792], [11.156, 7.265, 0.169], [11.068, 3.235, 0.52], [4.131, 6.269, 10.557], [3.789, 2.552, 0.826]], "Zr": [[1.709, 2.699, 7.884], [11.568, 7.678, 8.685], [9.251, 7.252, 10.592], [11.05, 1.694, 9.703], [4.055, 8.422, 5.794], [1.162, 9.572, 6.51], [5.94, 10.401, 9.743], [4.518, 1.246, 10.455], [1.324, 2.824, 2.472], [1.577, 2.799, 11.176], [9.141, 2.25, 2.784], [9.05, 10.775, 11.122], [9.178, 4.42, 4.943], [11.216, 0.826, 0.868], [4.624, 3.859, 2.979], [3.422, 8.252, 8.897], [6.427, 6.713, 9.535], [6.24, 10.742, 6.23], [1.673, 0.893, 5.235], [10.743, 11.304, 4.949], [4.726, 8.404, 0.027], [0.654, 4.13, 5.221], [7.14, 6.238, 3.107], [7.941, 1.35, 5.549], [6.863, 3.77, 7.602], [8.692, 2.528, 11.549], [9.119, 6.041, 7.685], [10.71, 10.946, 8.375], [0.165, 9.846, 0.922], [11.156, 4.816, 10.139], [3.487, 11.326, 7.728], [1.933, 5.895, 7.567], [3.859, 7.2, 2.975], [9.286, 8.461, 1.748], [2.77, 10.563, 10.686], [0.35, 7.014, 2.465], [11.394, 6.83, 5.641], [3.047, 5.106, 0.64], [4.099, 4.083, 9.267], [7.818, 10.802, 3.332], [10.696, 2.082, 6.766], [8.081, 0.701, 8.65], [8.377, 9.055, 8.325], [8.538, 8.3, 5.166], [9.591, 5.239, 1.268], [1.8, 9.96, 3.595], [5.62, 5.342, 5.454], [5.951, 4.057, 11.746], [4.875, 10.349, 2.861], [1.57, 7.574, 11.265], [2.543, 0.247, 1.269], [4.758, 1.954, 5.877], [6.116, 1.292, 1.664]]}}, "run_times": ["tight r²SCAN relaxation in our DFT code, 6 runs (100 atoms): 52 to 358 s each on 16 vCPUs (AMD EPYC, Intel Xeon).", "r²SCAN relaxations in our DFT code at a strain of each sign, 22 runs (100 atoms): 79 to 274 s each on 16 vCPUs (AMD EPYC, Intel Xeon)."]}